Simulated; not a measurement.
{"material": "amorphous MgAl₂O₄", "defect": "Ge in place of Al", "method": "These results are calculated by density functional theory, in the hybrid HSE06 unless a key names another functional. The film is modelled by 6 periodic cells, with no surface, which were chosen from 8 for a low energy and a wide gap. First the learned potential PET-MAD-S 1.6 quenched them from the melt at about 60 K/ps, with springs to keep hot anions from pairing. r²SCAN then aged each by keeping whichever of over 100 local disturbances lowered it, and r²SCAN+rVV10 relaxed it to zero stress. Plain r²SCAN then relaxed its atoms once more. Each site is a random Al atom of a cell. The film only relaxes about the defect, and isn't melted or annealed with it, so an impurity that was there during growth may be bonded otherwise. Our plane-wave PAW DFT code relaxed each charge at fixed volume and spin, first in r²SCAN (500 eV) from distorted starts and from the neighbouring charges' structures, and then in HSE06 (450 eV) from the best of those, at the k-point (¼, ¼, ¼), with Γ too for the band edges. Spin–orbit coupling and zero-point motion are left out. Charged cells have Kumagai and Oba's correction, and vertical levels that of Gake et al., both in our own code, with the film's dielectric constants from perturbation theory in r²SCAN, at Γ in one to three of its cells.", "known_error": "In our tests, mostly on vacancies, H and main-group guests in oxides and nitrides, a site's thermodynamic level in HSE06 moved by 0.05 eV in VASP at the same structures (root mean square), by 0.2 in a cell four times as large, and by 0.2 with 60% more starts, which moved a mean of six sites by 0.1. Most hardly moved, and a few by 1 eV or more. Those starts moved HSE06's vertical levels by 0.4 eV, and formation energies in both HSE06 and r²SCAN by 0.2, apart from two sites in Si₃N₄. Where we compared them, HSE06's gaps of such cells lay from about 1.5 eV under measured ones (SiO₂ and AlN) to about 1 over (Nb₂O₅), so whether a level near an edge is in a real film's gap isn't settled.", "check_against_measurements": "In HSE06, eleven vertical levels in amorphous oxides were 0.9 eV from measured absorption, photoemission and detrapping energies (root mean square), which misses our bar of 0.6, though an absorption also has the attraction that these leave out. The error in a change was 1.2 eV, against 2.1 for predicting none. HSE06's thermodynamic levels in two silicate glasses failed against redox potentials in melts: under 80% of pairs were in order, and changes were worse than predicting none. A melt compensates each charge and these cells don't, and the errors follow the defect's charge, by about 1 eV for each unit.", "definitions": "A level is the Fermi level at which two relaxed charges are equal in energy, whatever barrier lies between them. A vertical level keeps the atoms of its first charge, and has no attraction between electron and hole. Each method's edges are its own highest filled and lowest empty levels of the same cell with nothing added. They can be tail states, and they and the film's own traps can lie on the miscoordinated atoms that a fast quench leaves. U is the level at which a charge gains an electron less that at which it loses one. It is given only at sites where every carrier is on or beside the defect, and the spin on the Ge changes in both steps with no bond between anions made or broken, so its mean needn't be the difference of the mean levels. A carrier counts as spread if under about half of it lies in a sphere of 15 atoms' volume. So small a cell can't hold a shallow, hydrogen-like state. A state with no unpaired electron is spin-restricted. Each method has its own state of each charge, which is the lowest that it found, except that one with a spread carrier has to be 0.7 eV lower to count, and one with a carrier trapped elsewhere 0.5 eV. Charges that weren't tried can be lower, as the film itself can trap further carriers. A bond is any contact within 0.45 Å of the covalent radii's sum that no third atom bridges at over 80°. Formation energies have the Fermi level at the method's own valence edge, and exchange atoms with Ge and fcc Al. They leave out what the glass itself gained, where undoing the defect shows a gain. If the Ge held all the change, its formal valence would be the charge plus 3. An atom's spin or share is that in its Voronoi cell.", "charges_tried": ["+1", "0", "−1"], "site": "5 of 6", "place_angstrom": [0.0, 4.63, 5.77], "bonds_of_the_Al_that_was_there_in_r2scan": "O at 1.73, O at 1.81, O at 1.82, O at 2.00, O at 2.01 Å", "the_host_cells_atoms_by_number_of_bonds_in_r2scan": {"Al": {"4": 20, "5": 8, "6": 2}, "Mg": {"4": 2, "5": 10, "6": 3}, "O": {"2": 1, "3": 31, "4": 27, "5": 1}}, "structure_before_relaxing_made_from_the_r2scan_host": {"lattice_angstrom": [[10.273, 0.013, -0.194], [0.013, 10.474, -0.125], [-0.193, -0.126, 10.671]], "positions_angstrom": {"Al1": [-0.74, 8.29, 9.81], "Al2": [2.14, 2.19, 1.51], "Al3": [6.26, 0.18, 3.02], "Al4": [10.37, 5.87, 7.88], "Al5": [6.32, 7.61, 3.11], "Al6": [8.72, 0.2, 7.76], "Al7": [4.37, 4.16, 2.86], "Al8": [6.76, 8.3, 8.39], "Al9": [1.55, 3.83, 8.98], "Al10": [5.76, 2.62, 5.35], "Al11": [2.84, 1.79, 7.32], "Al12": [0.47, 4.34, 3.22], "Al13": [10.03, 9.59, 5.13], "Al14": [5.67, 7.75, 0.19], "Al15": [7.42, 4.69, 3.81], "Al16": [0.39, 2.0, 6.72], "Al17": [4.22, 7.07, 7.0], "Al18": [1.99, 5.23, 0.73], "Al19": [8.89, 7.08, 4.88], "Al20": [1.87, 9.85, 3.3], "Al21": [3.37, 7.09, 2.07], "Al22": [8.21, 9.26, 1.19], "Al23": [4.04, 2.25, 9.88], "Al24": [7.39, 5.6, 9.56], "Al25": [3.21, 9.49, 5.88], "Al26": [6.65, 3.67, 0.79], "Al27": [2.37, 7.4, 9.91], "Al28": [8.36, 1.2, 10.35], "Al29": [5.61, 0.79, 7.33], "Mg30": [6.28, 5.41, 6.61], "Mg31": [3.41, 10.07, 0.82], "Mg32": [1.05, 0.64, 9.88], "Mg33": [7.96, 3.09, 7.39], "Mg34": [3.9, 9.6, 8.66], "Mg35": [5.98, 0.21, 10.63], "Mg36": [9.9, 3.89, 0.16], "Mg37": [1.71, 7.2, 4.77], "Mg38": [6.58, 9.02, 5.76], "Mg39": [1.33, 8.95, 7.93], "Mg40": [2.93, 4.34, 5.94], "Mg41": [3.59, 1.8, 4.21], "Mg42": [4.37, 4.91, 9.1], "Mg43": [9.98, 1.05, 2.37], "Mg44": [0.39, 7.25, 2.09], "O45": [5.7, 1.5, 4.0], "O46": [10.15, 7.26, 3.76], "O47": [1.33, 4.84, 7.26], "O48": [9.46, 6.09, 6.3], "O49": [1.82, 7.02, 0.8], "O50": [4.99, 0.96, 9.04], "O51": [2.54, 5.44, 9.72], "O52": [7.84, 9.97, 10.31], "O53": [6.24, 9.16, 3.88], "O54": [4.87, 9.74, 6.64], "O55": [8.09, 7.31, 9.12], "O56": [8.47, 1.66, 8.68], "O57": [9.7, 8.46, 0.71], "O58": [0.56, 7.33, 8.94], "O59": [0.38, 5.21, 1.72], "O60": [7.21, 9.8, 7.57], "O61": [4.3, 3.75, 4.61], "O62": [-0.16, 4.63, 9.3], "O63": [9.19, 4.47, 3.9], "O64": [2.23, 8.13, 3.03], "O65": [3.18, 5.26, 2.06], "O66": [3.04, 1.4, 0.02], "O67": [9.75, 0.51, 6.35], "O68": [9.53, 3.25, 6.27], "O69": [-0.35, 9.75, 8.82], "O70": [7.2, 2.04, 0.5], "O71": [3.58, 2.65, 2.39], "O72": [1.2, 8.77, 5.97], "O73": [5.58, 8.85, 9.58], "O74": [4.86, 6.79, 2.92], "O75": [3.26, 3.12, 8.54], "O76": [2.59, 0.02, 7.49], "O77": [5.27, 10.39, 1.46], "O78": [1.7, 3.54, 0.2], "O79": [7.38, 6.5, 4.08], "O80": [0.81, 2.7, 2.74], "O81": [6.86, 1.73, 6.55], "O82": [6.26, 4.2, 2.49], "O83": [1.39, 5.01, 4.65], "O84": [1.92, 0.38, 2.01], "O85": [6.06, 7.38, 7.02], "O86": [0.24, 10.21, 3.8], "O87": [3.47, 7.71, 5.59], "O88": [10.11, 1.62, 0.37], "O89": [4.01, 7.94, 0.6], "O90": [4.95, 3.56, 10.54], "O91": [1.08, 2.06, 8.36], "O92": [7.18, 4.68, 8.12], "O93": [6.96, 7.98, 1.43], "O94": [2.16, 9.3, 9.86], "O95": [4.42, 1.91, 6.47], "O96": [6.82, 4.07, 5.32], "O97": [4.34, 5.33, 7.08], "O98": [3.04, -0.04, 4.55], "O99": [5.75, 6.18, 9.93], "O100": [3.27, 7.72, 8.31], "O101": [1.92, 2.39, 5.91], "O102": [8.03, 0.1, 2.45], "O103": [8.56, 8.67, 5.49], "O104": [8.01, 4.65, 0.22], "Ge105": [0.0, 4.63, 5.77]}}, "gap_in_hse06_ev": 5.15, "gap_in_r2scan_ev": 4.05, "levels": [{"charges": "+1/0", "above_valence_edge_in_hse06_ev": 4.23, "below_conduction_edge_in_hse06_ev": 0.92, "above_valence_edge_in_r2scan_ev": 3.26}, {"charges": "0/−1", "above_valence_edge_in_hse06_ev": 2.98, "below_conduction_edge_in_hse06_ev": 2.17, "above_valence_edge_in_r2scan_ev": 2.18}, {"charges": "+1/−1", "above_valence_edge_in_hse06_ev": 3.6, "below_conduction_edge_in_hse06_ev": 1.54, "above_valence_edge_in_r2scan_ev": 2.72}], "vertical_levels": [{"from_charge": "0", "to_charge": "+1", "above_valence_edge_in_hse06_ev": 1.55, "below_conduction_edge_in_hse06_ev": 3.6}, {"from_charge": "0", "to_charge": "−1", "above_valence_edge_in_hse06_ev": 5.02, "below_conduction_edge_in_hse06_ev": 0.13}, {"from_charge": "−1", "to_charge": "0", "above_valence_edge_in_hse06_ev": 0.52, "below_conduction_edge_in_hse06_ev": 4.63}], "u_by_charge_in_hse06_ev": {"0": -1.25}, "states_in_hse06": [{"charge": "+1", "unpaired_electrons": 0, "lowest_of_the_charges_tried_at_fermi_levels": "below 3.60 eV", "formation_energy_in_r2scan_ev": 2.54, "correction_included_in_hse06_ev": 0.26, "bonds_of_the_added_Ge": "O at 1.75, O at 1.77, O at 1.86, O at 1.88, O at 1.96 Å", "unpaired_electrons_tried_in_either_method": [0], "starts": {"HSE06": 1, "r²SCAN": 8}, "largest_force_ev_per_angstrom": 0.039, "relaxed_positions_of_atoms_that_moved_over_0.15_angstrom": {"Al2": [1.77, 1.91, 1.2], "Al3": [6.12, 0.25, 3.02], "Al4": [10.43, 5.73, 7.75], "Al5": [6.09, 7.74, 3.16], "Al7": [4.5, 4.86, 3.05], "Al12": [1.19, 3.99, 3.14], "Al15": [7.19, 4.97, 3.81], "Al16": [0.4, 1.97, 6.56], "Al21": [3.21, 7.11, 2.03], "Al28": [8.51, 1.25, 10.58], "Mg32": [1.39, 0.42, 9.34], "Mg33": [8.08, 3.07, 7.62], "Mg39": [1.38, 8.69, 7.86], "Mg41": [3.39, 1.93, 4.22], "Mg43": [9.53, 1.33, 2.89], "Mg44": [0.32, 7.11, 2.14], "O45": [5.59, 1.64, 3.93], "O46": [10.09, 7.6, 3.79], "O47": [1.54, 4.81, 7.4], "O48": [9.58, 5.97, 6.17], "O52": [7.95, 10.06, 10.47], "O53": [5.97, 9.27, 3.92], "O56": [8.65, 1.62, 8.87], "O57": [9.6, 8.29, 0.75], "O59": [0.52, 4.99, 1.82], "O61": [4.13, 3.9, 4.47], "O63": [8.88, 5.26, 3.89], "O70": [7.29, 2.13, 0.6], "O71": [2.27, 2.71, 2.68], "O74": [4.71, 6.69, 3.02], "O77": [5.21, 10.52, 1.4], "O79": [7.04, 6.73, 4.25], "O80": [-0.13, 3.05, 3.94], "O82": [6.18, 4.43, 2.44], "O84": [1.89, 0.21, 1.86], "O86": [0.21, 10.35, 3.85], "O88": [10.11, 1.9, 0.87], "O93": [6.84, 8.04, 1.53], "O94": [2.24, 9.18, 9.8], "O96": [6.7, 4.14, 5.23], "O102": [7.91, 0.08, 2.59], "Ge105": [-0.3, 4.42, 5.21]}}, {"charge": "0", "unpaired_electrons": 1, "carriers": "on or beside the defect", "formation_energy_in_r2scan_ev": 5.8, "bonds_of_the_added_Ge": "O at 1.80, O at 1.89, O at 1.91, O at 2.00 Å", "atoms_with_most_spin": [{"atom": "Ge105", "spin": 0.37}, {"atom": "O83", "spin": 0.24, "from_the_added_atom_angstrom": 2.0, "bonds": "Al at 1.91, Ge at 2.00, Mg at 2.10, Mg at 2.16 Å"}, {"atom": "O68", "spin": 0.11, "from_the_added_atom_angstrom": 1.8, "bonds": "Al at 1.72, Ge at 1.80, Mg at 1.93 Å"}, {"atom": "O63", "spin": 0.1, "from_the_added_atom_angstrom": 2.8, "bonds": "Al at 1.71, Al at 1.76 Å"}], "unpaired_electrons_tried_in_either_method": [1], "starts": {"HSE06": 1, "r²SCAN": 16}, "largest_force_ev_per_angstrom": 0.028, "relaxed_positions_of_atoms_that_moved_over_0.15_angstrom": {"Mg41": [3.7, 1.73, 4.08], "Mg43": [9.93, 1.17, 2.46], "O63": [8.96, 4.11, 3.32], "O68": [9.48, 3.27, 6.44], "O83": [1.56, 5.06, 4.56]}}, {"charge": "−1", "unpaired_electrons": 0, "carriers": "on or beside the defect", "lowest_of_the_charges_tried_at_fermi_levels": "above 3.60 eV", "formation_energy_in_r2scan_ev": 7.98, "correction_included_in_hse06_ev": 0.13, "bonds_of_the_added_Ge": "O at 1.78, O at 1.86, O at 1.91, Al at 2.41 Å", "unpaired_electrons_tried_in_either_method": [0, 2], "starts": {"HSE06": 1, "r²SCAN": 20}, "largest_force_ev_per_angstrom": 0.031, "relaxed_positions_of_atoms_that_moved_over_0.15_angstrom": {"Al2": [1.99, 2.15, 1.54], "Al4": [10.48, 5.76, 7.8], "Al7": [4.16, 4.12, 2.91], "Al12": [-0.23, 4.08, 3.0], "Al15": [7.15, 4.64, 3.57], "Mg36": [9.79, 3.96, 0.06], "Mg40": [3.02, 4.38, 6.13], "Mg41": [3.44, 1.86, 4.35], "Mg43": [9.84, 0.99, 2.36], "O47": [1.57, 4.78, 7.5], "O48": [9.59, 6.06, 6.2], "O51": [2.58, 5.42, 9.87], "O63": [8.35, 3.82, 2.65], "O68": [9.68, 3.4, 6.21], "O71": [3.36, 2.63, 2.5], "O80": [0.64, 2.61, 2.75], "O82": [5.88, 4.29, 2.38], "O83": [1.75, 5.34, 5.04], "O92": [7.28, 4.77, 7.99], "O104": [7.94, 4.69, 0.09], "Ge105": [0.11, 4.7, 5.3]}}]}